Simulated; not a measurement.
{"formula": "MoCr2Ir5", "space_group": "Fmm2", "property": "electric field gradients and quadrupole couplings", "method": {"name": "r²SCAN", "program": "dft", "known_error": "These runs use the DFT code's usual PAW data, as the ground state did."}, "notes": ["The gradients are for atoms at rest. Vzz is the tensor's principal value of largest size. A coupling is the size of eQVzz/h, for the isotope's tabulated quadrupole moment Q (Stone, IAEA, INDC(NDS)-0833, 2021). A site's number counts its element's sites in the structure's order.", "Spin–orbit coupling is left out, which can move the gradients at and beside Ir. In our tests it moved some heavy elements' by next to nothing, and Bi's in Bi₂Se₃ by over half.", "The gradients are those of the magnetic state, whose order, uneven filling of the orbitals or slight distortion can give a site a gradient or an asymmetry that the structure's symmetry forbids. Where it makes a site's atoms differ, the largest is given. An NQR line leaves out the hyperfine field of that order, which would split it.", "The remaining notes are on the crystal's structure and ground state.", "r²SCAN puts the magnetic metals Cr, Fe and Co too low in energy beside many of their compounds, so one that has been made can seem unstable, most of all where that element is among its competing phases.", "r²SCAN can give a metal moments that are too large, or that the real one lacks, and can choose the wrong order."], "caution": "Some of these results are doubtful; see the notes after them.", "values": {"sites": {"Mo": {"Vzz_1e21_V_per_m2": -1.83, "asymmetry": 0.22, "isotope": "95Mo", "quadrupole_coupling_size_MHz": 0.973, "highest_NQR_line_MHz": 0.289}, "Cr": {"Vzz_1e21_V_per_m2": 0.94, "asymmetry": 0.94, "isotope": "53Cr", "quadrupole_coupling_size_MHz": 3.39, "highest_NQR_line_MHz": 1.93}, "Ir1": {"Vzz_1e21_V_per_m2": 2.2, "asymmetry": 0.41, "Vzz_axis": "along a (towards a neighbouring Mo)", "isotope": "191Ir", "quadrupole_coupling_size_MHz": 43.4, "highest_NQR_line_MHz": 22.3}, "Ir2": {"Vzz_1e21_V_per_m2": -3.93, "asymmetry": 0.63, "Vzz_axis": "at 54° to its shortest bond (to Ir)", "isotope": "191Ir", "quadrupole_coupling_size_MHz": 77.6, "highest_NQR_line_MHz": 41.3}, "Ir3": {"Vzz_1e21_V_per_m2": -3.65, "asymmetry": 0.03, "Vzz_axis": "at 68° to its shortest bond (to Cr)", "isotope": "191Ir", "quadrupole_coupling_size_MHz": 72.0, "highest_NQR_line_MHz": 36.0}}}, "structure": {"cell": {"a": 5.458, "b": 8.704, "c": 9.434}, "sites": [["Mo", "4a", 0, 0, 0], ["Cr", "8c", 0, 0.244, 0.3317], ["Ir", "4a", 0, 0, 0.5026], ["Ir", "8b", 0.25, 0.25, 0.0815], ["Ir", "8d", 0.247, 0, 0.7581]], "relaxed_in": "r²SCAN", "starting_structure": "a calculated one from the Alexandria database"}, "ground_state": {"method": "r²SCAN", "program": "dft", "energy_above_hull_meV_per_atom": 36, "magnetic_order": "antiferromagnetic"}, "notes_on_the_results": {"notes": ["By Löwdin's projections in the DFT code, Ir1's d orbitals hold 7.83 electrons, and dxy + dx²−y² − (dxz + dyz)/2 − dz² is +0.05, with z along the axis of Vzz; Ir2's d orbitals hold 7.89 electrons, and dxy + dx²−y² − (dxz + dyz)/2 − dz² is +0.09, with z along the axis of Vzz; Ir3's d orbitals hold 7.90 electrons, and dxy + dx²−y² − (dxz + dyz)/2 − dz² is 0.00, with z along the axis of Vzz. These counts move charge from anions to cations, so they compare only between sites with like neighbours, and to about 0.03 electron. A positive imbalance makes Vzz more positive, but uneven p orbitals, which aren't counted, often outweigh it.", "The gradient at Ir1, Ir2 and Ir3 is less sure than the known error says.", "At Mo and Cr, a coarser mesh of k-points may change the gradient by up to a quarter, or by 0.04 × 10²¹ V/m² where it is small.", "Where the asymmetry is near 1, Vzz's sign and axis say little."]}, "run_times": {"this_property": ["r²SCAN single point with electric field gradients (8 atoms, 16×16×16 k-mesh, spin-polarised): 7.2 min on 16 vCPUs (Intel Xeon).", "r²SCAN single point with electric field gradients on a coarser k-mesh as a check (8 atoms, 1,920 k-points, spin-polarised): 3.2 min on 16 vCPUs (Intel Xeon).", "r²SCAN single point (8 atoms, 864 k-points, spin-polarised): 90 s on 16 vCPUs (AMD EPYC).", "Together these used 3.2 vCPU-hours."]}}